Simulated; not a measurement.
{"material": "amorphous SiO₂/largely crystalline HfO₂ with an oxide layer of 50% Po and 50% Ta", "family": "dipole layers between amorphous silica and largely crystalline hafnia", "design": {"dopant": "Po", "codopant": "Ta", "share": 50}, "added_cations_1e14_per_cm2": {"Po": 3.63, "Ta": 3.63}, "method": "Learned potentials made this structure. NEP89 quenched the two films, and PET-MAD relaxed them, and then, with every mass set to 25 u, melted the middle of the stack at 5000 K, held it at 3200 K for 4.5 ps, cooled it to 1400 K in 9 ps and then to 100 K, and relaxed it. r²SCAN at 500 eV (PAW, Γ point, dipole correction) then relaxed it for up to 12 steps, towards 0.12 eV/Å. Atoms tagged 0 stayed where the potentials put them, and those tagged 2 moved as one body. The undoped stacks' and crystalline oxides' values were calculated beforehand in the DFT code, with the same PAW files. A threshold shift is the vacuum step of a blank, which is the same stack with a layer of HfO₂, less this stack's.", "check_against_measurements": "This method missed its check: for six elements, differences between mean shifts were 0.32 V off, where 0.25 was allowed and predicting no change gives 0.44. That supports a large change's direction, and not its size. The other quantities are unchecked. No measured shift was compared for Po.", "limits": "There is no silicon channel, gate metal or fixed charge, and the layer was put at the interface by hand. The potentials have no explicit long-range electrostatics. PET-MAD's energies favour large dipoles more than r²SCAN's do, so it probably exaggerates differences between layers. The slab's free faces can set its gap. The melt's height is fixed by an assumed volume for each oxide, which the added thickness mostly repeats.", "note": "This is one small glass. Its step scatters from glass to glass by 0.6 to 1.2 V, depending on the layer, so only the mean of many is a prediction. A state's shares are as the DFT code divides it among the atoms, and another division would give other shares.", "zero_of_the_shifts": "The blank only adds HfO₂ to HfO₂, which should shift nothing, yet its vacuum step lies 0.26 ± 0.05 V from that of the stack with no layer, for an unknown cause. So the zero of these shifts is unsure by about that much, and those from the blank were mostly more negative than the measured ones.", "threshold_shift_of_all_cells_V": {"mean": -0.796, "standard_error": 0.076, "cells": 125, "mean_from_the_stack_with_no_layer": -0.512}, "r2SCAN": {"vacuum_step_hafnia_less_silica_eV": -0.07, "slab_gap_eV": 2.488, "highest_filled_state_shares": {"O": 0.95, "Si": 0.0, "Hf": 0.05, "Po": 0.0, "Ta": 0.0}, "lowest_empty_state_shares": {"O": 0.49, "Si": 0.01, "Hf": 0.02, "Po": 0.43, "Ta": 0.05}, "threshold_shift_V": -1.032, "largest_force_left_eV_per_angstrom": 0.243, "dopants": {"Po": {"effective_coordination_number": 3.72, "oxygen_bond_angstrom": 2.081, "share_of_its_oxygens_on_Si": 0.21, "share_of_its_oxygens_on_Hf": 0.36}, "Ta": {"effective_coordination_number": 4.69, "oxygen_bond_angstrom": 1.923, "share_of_its_oxygens_on_Si": 0.12, "share_of_its_oxygens_on_Hf": 0.47}}, "Si_O_Si_bridges": 45, "oxygens_on_one_Si": 6, "O_O_bonds": 0}, "structure_from_the_learned_potentials": {"cell_angstrom": [10.5, 10.5, 30.0], "elements": "O Si O Si O O Si Si O Si O Si O O O O Si O O O O Si Si O O O Si O O O O O Si O O O O Si O O O O Si O O Si Si Si O O O Si O O Si O O O O O O Si Si O O O O O Si Si Si Si O O O O O Hf O Hf O Hf O O O O Hf O O O Hf O O O Hf Hf O O O O O Hf O O O Hf O O O O O Hf Hf Hf Hf Hf Hf O O Hf O O O O Hf Hf O Hf O O Hf O Hf O O O O Hf Hf Hf O O O O Po O O Po O Ta Ta O O O O O O O O O O Ta Ta Po O O O Po O O", "tags": "11000111100000111010100001100110101010001001010000001100100111111111110012121112111122121221121111122122122212211212212221221212222211112212121111111111111111111111111111", "positions_angstrom": [[3.045, 0.215, 13.304], [6.822, 2.314, 11.386], [5.775, 4.204, 5.701], [0.482, 7.724, 6.344], [7.397, 4.171, 7.711], [2.977, 3.713, 10.083], [5.381, 10.374, 11.106], [4.072, 9.481, 13.605], [6.655, 3.663, 12.338], [7.151, 4.893, 6.264], [1.87, 5.605, 8.58], [2.647, 4.184, 8.59], [4.549, 8.046, 6.602], [10.038, 4.964, 7.576], [7.111, 2.639, 9.816], [6.946, 5.318, 10.518], [6.312, 6.666, 9.98], [0.224, 9.252, 5.8], [7.626, 7.655, 9.857], [6.677, 8.81, 7.715], [5.435, 1.469, 11.333], [1.114, 0.074, 6.252], [10.056, 5.0, 5.944], [2.691, 8.866, 8.505], [0.391, 0.531, 7.621], [1.153, 4.385, 11.773], [2.744, 4.127, 11.618], [0.072, 7.45, 7.92], [1.223, 1.496, 5.471], [10.158, 5.829, 10.042], [9.866, 10.098, 12.346], [8.544, 4.627, 5.44], [2.651, 9.112, 10.066], [0.797, 4.043, 5.464], [3.237, 2.895, 12.527], [3.434, 2.932, 5.755], [6.657, 9.978, 10.13], [5.918, 7.465, 7.233], [4.088, 4.281, 7.854], [10.306, 6.548, 5.462], [2.662, 7.626, 10.719], [8.363, 1.619, 7.806], [0.286, 5.98, 8.6], [1.134, 1.47, 12.042], [2.669, 10.062, 6.306], [7.473, 5.049, 12.039], [9.507, 0.617, 8.428], [7.537, 9.067, 9.06], [5.611, 6.534, 8.525], [2.092, 7.518, 6.292], [8.942, 9.605, 8.533], [4.738, 3.371, 6.658], [7.939, 1.435, 12.13], [9.918, 1.033, 9.973], [7.131, 2.637, 8.195], [1.788, 3.089, 7.718], [9.059, 4.673, 12.052], [5.706, 2.26, 7.428], [6.842, 6.506, 6.296], [3.566, 7.971, 13.078], [3.971, 9.978, 10.424], [0.262, 0.373, 11.215], [3.78, 7.064, 11.729], [5.231, 7.272, 11.034], [3.528, 5.495, 12.033], [5.346, 9.72, 12.607], [10.263, 10.495, 18.663], [1.303, 9.834, 10.527], [2.331, 1.67, 13.127], [10.417, 5.378, 11.566], [1.808, 2.898, 6.08], [3.081, 8.616, 6.94], [2.492, 7.09, 15.928], [2.021, 8.981, 24.556], [4.291, 4.928, 18.731], [5.521, 8.979, 24.552], [0.997, 8.799, 17.186], [7.294, 6.694, 20.487], [6.994, 0.25, 18.661], [3.772, 2.582, 24.118], [9.332, 6.964, 17.173], [3.89, 0.754, 20.035], [3.04, 1.913, 18.506], [0.644, 2.236, 16.752], [3.774, 4.051, 22.727], [7.273, 4.05, 22.736], [0.225, 5.031, 20.19], [2.03, 6.538, 24.501], [0.449, 2.987, 20.13], [0.27, 4.054, 22.74], [7.27, 2.577, 24.123], [2.162, 5.338, 20.851], [5.504, 7.635, 19.993], [9.02, 6.537, 24.508], [3.465, 5.71, 17.032], [0.252, 1.13, 20.379], [4.549, 2.468, 16.021], [5.53, 10.395, 20.902], [2.416, 0.28, 16.453], [2.025, 3.73, 24.548], [7.275, 1.325, 22.537], [9.936, 8.272, 18.547], [3.779, 6.58, 22.542], [0.263, 1.328, 22.542], [7.136, 8.704, 16.774], [5.524, 5.169, 23.024], [0.268, 9.3, 22.742], [7.274, 6.578, 22.546], [4.757, 5.301, 15.564], [3.77, 9.299, 22.735], [9.019, 3.729, 24.556], [3.839, 6.314, 20.174], [7.172, 1.172, 20.375], [3.772, 7.831, 24.129], [0.386, 0.213, 16.767], [0.271, 7.833, 24.136], [9.021, 5.17, 23.032], [4.189, 9.826, 18.516], [5.522, 1.286, 24.488], [7.271, 7.83, 24.132], [3.77, 1.325, 22.536], [7.727, 2.965, 19.859], [7.273, 9.297, 22.738], [5.522, 6.535, 24.502], [3.102, 8.812, 17.032], [0.269, 2.582, 24.126], [7.286, 5.814, 15.861], [5.522, 10.413, 23.019], [0.273, 6.58, 22.55], [9.019, 8.981, 24.56], [2.019, 10.417, 23.025], [5.518, 3.728, 24.549], [6.186, 9.006, 18.539], [1.916, 2.26, 14.586], [0.29, 7.054, 19.652], [2.989, 7.192, 18.568], [2.019, 1.29, 24.493], [9.019, 10.417, 23.026], [6.092, 3.898, 19.267], [2.024, 5.17, 23.026], [7.317, 5.618, 18.784], [9.017, 1.287, 24.499], [5.662, 5.241, 20.87], [8.042, 8.259, 19.463], [6.148, 3.703, 15.397], [10.034, 4.714, 18.361], [2.306, 4.106, 16.639], [8.679, 8.185, 12.639], [8.98, 0.332, 20.942], [8.584, 5.278, 17.346], [2.824, 2.242, 16.712], [4.906, 7.522, 17.097], [9.676, 0.103, 15.284], [9.15, 4.018, 15.972], [0.741, 5.138, 14.514], [7.258, 6.356, 12.961], [0.217, 6.799, 12.296], [6.761, 3.658, 17.309], [7.67, 9.515, 13.784], [5.227, 2.269, 20.02], [4.269, 9.269, 15.188], [0.234, 3.396, 15.207], [8.471, 0.835, 13.929], [1.003, 7.118, 14.314], [9.516, 7.702, 14.461], [7.194, 1.639, 14.894], [8.918, 5.427, 20.965], [6.191, 7.516, 15.462], [9.799, 2.413, 13.991], [2.046, 0.255, 20.789]]}, "structure_after_r2SCAN": {"cell_angstrom": [10.5, 10.5, 30.0], "elements": "O Si O Si O O Si Si O Si O Si O O O O Si O O O O Si Si O O O Si O O O O O Si O O O O Si O O O O Si O O Si Si Si O O O Si O O Si O O O O O O Si Si O O O O O Si Si Si Si O O O O O Hf O Hf O Hf O O O O Hf O O O Hf O O O Hf Hf O O O O O Hf O O O Hf O O O O O Hf Hf Hf Hf Hf Hf O O Hf O O O O Hf Hf O Hf O O Hf O Hf O O O O Hf Hf Hf O O O O Po O O Po O Ta Ta O O O O O O O O O O Ta Ta Po O O O Po O O", "tags": "11000111100000111010100001100110101010001001010000001100100111111111110012121112111122121221121111122122122212211212212221221212222211112212121111111111111111111111111111", "positions_angstrom": [[3.046, 0.137, 13.283], [6.789, 2.25, 11.382], [5.775, 4.204, 5.701], [0.482, 7.724, 6.344], [7.397, 4.171, 7.711], [3.036, 3.703, 10.07], [5.372, 10.337, 11.12], [4.091, 9.429, 13.613], [6.611, 3.61, 12.314], [7.151, 4.893, 6.264], [1.87, 5.605, 8.58], [2.647, 4.184, 8.59], [4.549, 8.046, 6.602], [10.038, 4.964, 7.576], [7.104, 2.6, 9.817], [6.981, 5.276, 10.485], [6.341, 6.628, 9.971], [0.224, 9.252, 5.8], [7.627, 7.65, 9.859], [6.677, 8.81, 7.715], [5.382, 1.439, 11.298], [1.114, 0.074, 6.252], [10.056, 5.0, 5.944], [2.691, 8.866, 8.505], [0.391, 0.531, 7.621], [1.125, 4.245, 11.655], [2.724, 4.046, 11.608], [0.072, 7.45, 7.92], [1.223, 1.496, 5.471], [10.098, 5.759, 9.996], [9.821, 10.01, 12.306], [8.544, 4.627, 5.44], [2.641, 9.056, 10.073], [0.797, 4.043, 5.464], [3.196, 2.824, 12.54], [3.434, 2.932, 5.755], [6.638, 9.959, 10.124], [5.918, 7.465, 7.233], [4.088, 4.281, 7.854], [10.306, 6.548, 5.462], [2.675, 7.553, 10.695], [8.363, 1.619, 7.806], [0.286, 5.98, 8.6], [1.117, 1.379, 12.046], [2.669, 10.062, 6.306], [7.498, 4.949, 11.999], [9.507, 0.617, 8.428], [7.537, 9.067, 9.06], [5.611, 6.534, 8.525], [2.092, 7.518, 6.292], [8.942, 9.605, 8.533], [4.738, 3.371, 6.658], [7.855, 1.325, 12.148], [9.926, 1.003, 9.976], [7.131, 2.637, 8.195], [1.788, 3.089, 7.718], [9.044, 4.445, 11.946], [5.706, 2.26, 7.428], [6.842, 6.506, 6.296], [3.62, 7.918, 13.045], [3.963, 9.895, 10.467], [0.24, 0.299, 11.214], [3.786, 6.989, 11.712], [5.252, 7.153, 11.059], [3.438, 5.447, 12.085], [5.381, 9.703, 12.631], [10.135, 10.371, 18.706], [1.279, 9.742, 10.539], [2.303, 1.58, 13.136], [10.372, 5.22, 11.489], [1.808, 2.898, 6.08], [3.081, 8.616, 6.94], [2.297, 6.949, 15.968], [1.916, 8.752, 24.585], [4.184, 4.733, 18.72], [5.416, 8.75, 24.581], [0.933, 8.669, 17.34], [7.178, 6.492, 20.535], [6.912, 0.101, 18.706], [3.667, 2.353, 24.147], [9.203, 6.881, 17.238], [3.788, 0.603, 20.13], [2.966, 1.748, 18.546], [0.552, 2.054, 16.776], [3.669, 3.822, 22.756], [7.168, 3.821, 22.765], [0.114, 4.861, 20.242], [1.925, 6.309, 24.529], [0.343, 2.817, 20.145], [0.166, 3.825, 22.768], [7.165, 2.348, 24.151], [2.063, 5.129, 20.872], [5.383, 7.432, 20.047], [8.915, 6.308, 24.536], [3.337, 5.54, 17.076], [0.143, 0.963, 20.432], [4.439, 2.31, 16.051], [5.437, 10.179, 20.896], [2.306, 0.125, 16.469], [1.92, 3.501, 24.577], [7.17, 1.096, 22.565], [9.816, 8.144, 18.654], [3.674, 6.35, 22.571], [0.158, 1.099, 22.57], [6.971, 8.572, 16.867], [5.419, 4.94, 23.053], [0.164, 9.071, 22.771], [7.169, 6.349, 22.574], [4.611, 5.1, 15.599], [3.664, 9.07, 22.764], [8.914, 3.5, 24.585], [3.742, 6.096, 20.214], [7.087, 1.016, 20.427], [3.667, 7.602, 24.158], [0.276, 0.038, 16.824], [0.166, 7.604, 24.164], [8.916, 4.941, 23.061], [4.072, 9.667, 18.567], [5.417, 1.057, 24.517], [7.166, 7.601, 24.161], [3.665, 1.096, 22.565], [7.635, 2.792, 19.857], [7.168, 9.068, 22.766], [5.417, 6.306, 24.53], [2.986, 8.67, 17.126], [0.164, 2.353, 24.155], [7.156, 5.705, 15.892], [5.417, 10.184, 23.048], [0.168, 6.351, 22.579], [8.914, 8.752, 24.589], [1.914, 10.188, 23.054], [5.413, 3.498, 24.578], [6.07, 8.881, 18.668], [1.852, 2.113, 14.594], [0.165, 6.902, 19.718], [2.879, 6.996, 18.605], [1.914, 1.061, 24.522], [8.914, 10.188, 23.054], [6.0, 3.704, 19.275], [1.919, 4.941, 23.055], [7.198, 5.453, 18.797], [8.912, 1.058, 24.528], [5.56, 5.023, 20.881], [7.912, 8.085, 19.545], [5.998, 3.567, 15.446], [9.925, 4.602, 18.392], [2.165, 3.932, 16.649], [8.795, 8.06, 12.759], [8.871, 0.136, 20.968], [8.489, 5.184, 17.373], [2.724, 2.065, 16.764], [4.733, 7.33, 17.07], [9.568, -0.027, 15.334], [9.116, 3.962, 15.969], [0.749, 4.895, 14.431], [7.402, 6.254, 12.945], [0.141, 6.606, 12.26], [6.66, 3.481, 17.302], [7.692, 9.304, 13.862], [5.13, 2.106, 20.088], [4.229, 9.157, 15.188], [0.169, 3.235, 15.253], [8.403, 0.712, 13.965], [1.213, 6.813, 14.183], [9.884, 7.69, 14.502], [7.089, 1.483, 14.884], [8.793, 5.214, 20.988], [6.08, 7.417, 15.526], [9.711, 2.258, 14.028], [1.932, 0.067, 20.811]]}, "run_times": ["melt and quench of 2 cells with the learned potential PET-MAD, 64 runs (170 atoms): 2,126 to 9,686 s each on 4 vCPUs (AMD EPYC, Intel Xeon).", "r²SCAN relaxation, 126 runs (170 atoms): 477 to 2,727 s each on 16 vCPUs (AMD EPYC, Intel Xeon).", "HSE06 single point, 4 runs (170 atoms): 732 to 1,342 s each on 16 vCPUs (AMD EPYC, Intel Xeon)."]}